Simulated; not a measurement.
{"formula": "Ra2N2I", "space_group": "C2/c", "property": "relaxed structure and formation energy", "method": {"name": "r²SCAN+rVV10", "program": "dft", "known_error": "On compounds with a large volume per atom in our tests, it missed measured formation enthalpies by 0.06 eV per atom and volumes by 1.7% on average."}, "notes": ["A learned potential took the relaxation's first steps, and DFT finished it. No distortion of lower symmetry was looked for, except any that an order of spins or orbitals brings, so the crystal may be unstable against one.", "The values with spin–orbit coupling rest on a further run, with no atom moved and the spins started along c. All the others leave it out.", "The hull is built from a list of measured and predicted phases of these elements, in the same method. Most of those were relaxed by a learned potential and then loosely by DFT, which in a few left the potential's cell as it was.", "The states at the Fermi level are averaged over about 0.1 eV.", "The formation energy is relative to bcc Ra, N₂ molecules and solid I₂.", "Our list of phases has no other structure of this formula, so none was compared.", "Nearly all the compounds of Ra from which the hull is built are copies of like elements' compounds, so a missing competing phase is likelier than usual.", "Radium has no stable isotope, so this crystal is radioactive."], "caution": "Some of these results are doubtful; see the notes after them.", "values": {"formation_energy_eV_per_atom": -1.084, "energy_above_hull_meV_per_atom": 0, "cohesive_energy_eV_per_atom": 3.96, "band_gap_eV": 0.0, "states_at_fermi_level_per_eV_per_atom": 0.34, "unenhanced_sommerfeld_coefficient_mJ_per_K2_per_mol_of_atoms": 0.81, "density_g_per_cm3": 6.98, "volume_Å3_per_atom": 28.89, "magnetic_order": "antiferromagnetic", "kind_of_order_is_decided_in_this_method": true, "net_moment_μB_per_formula_unit": 0.0, "formation_energy_with_spin_orbit_eV_per_atom": -1.078, "band_gap_with_spin_orbit_eV": 0.0, "states_at_fermi_level_with_spin_orbit_per_eV_per_atom": 0.34, "dimensions_of_bonding": 3, "is_polar": false, "nearest_neighbours_Å": {"N–N": 1.3, "Ra–N": 2.64, "Ra–I": 3.67}, "neighbours": {"Ra": "5 N at 2.64 to 3.08 Å and 3 I (1 at 3.67 and 2 at 3.69 Å)", "N": "1 N at 1.30 Å and 5 Ra at 2.64 to 3.08 Å", "I": "6 Ra (2 at 3.67 and 4 at 3.69 Å)"}, "lowest_mixture_of_other_formulas": [{"formula": "RaN2", "space_group": "C2/c", "share_of_atoms": 0.45, "formation_energy_eV_per_atom": -0.618, "structure_is_by_analogy": true}, {"formula": "Ra3NI3", "space_group": "C2/m", "share_of_atoms": 0.35, "formation_energy_eV_per_atom": -1.565, "structure_is_by_analogy": true}, {"formula": "Ra2NI", "space_group": "R-3m", "share_of_atoms": 0.2, "formation_energy_eV_per_atom": -1.136, "structure_is_by_analogy": true}], "energy_above_that_mixture_meV_per_atom": -31}, "structure": {"cell": {"a": 17.251, "b": 4.534, "c": 7.51, "beta": 100.47}, "sites": [["Ra", "8f", 0.1553, 0.2057, 0.1548], ["N", "8f", 0.2288, 0.3559, 0.524], ["I", "4e", 0, 0.7089, 0.25]], "relaxed_in": "r²SCAN+rVV10", "before_relaxation": {"source": "a guess, made by putting other elements into another crystal's structure, with its cell estimated from like compounds, by learned potentials and a fit to DFT's volumes", "space_group": "C2/c", "cell": {"a": 18.097, "b": 4.593, "c": 7.433, "beta": 99.02}, "sites": [["Ra", "8f", 0.1594, 0.2037, 0.1564], ["N", "8f", 0.2284, 0.3533, 0.5243], ["I", "4e", 0, 0.7193, 0.25]]}}, "notes_on_the_results": {"notes": ["Through its 5 N and 3 I, Ra shares faces with 4 Ra, edges with 10 Ra, and corners with 3 Ra.", "The relaxed crystal is itself among the listed phases, one built by analogy with a form of Ba₂N₂I.", "Only some starts reach its moments, and DFT often gives such a metal moments that the real one lacks, so this one's may not be real.", "In its magnetic order, a distortion strains the crystal by up to 0.3%, which is averaged out in the structure that is given."]}, "run_times": {"relaxation_and_ground_state": ["The learned potential PET-MAD, first guess at the structure, which DFT may not use (10 atoms): 12 s on 4 vCPUs (AMD EPYC).", "r²SCAN+rVV10 single point, 2 runs (10 atoms): 46 s (120 k-points, light settings) and 1.7 min (36 k-points, spin-polarised) on 4 vCPUs (Intel Xeon).", "r²SCAN+rVV10 single point, 12 runs: from 31 s (20 atoms, 60 k-points, spin-polarised, light settings) to 9.2 min (20 atoms, 192 k-points, spin-polarised) on 16 vCPUs, summing to 22 min.", "r²SCAN+rVV10 relaxation, 3 runs: from 2.6 min (10 atoms, 162 k-points, 6 steps) to 18 min (20 atoms, 90 k-points, spin-polarised, 6 steps) on 16 vCPUs (Intel Xeon), summing to 28 min.", "r²SCAN+rVV10 single point with band energies (20 atoms, 192 k-points, bands at 250 k-points, spin-polarised): 9.3 min on 16 vCPUs (Intel Xeon).", "r²SCAN+rVV10 single point with density of states (20 atoms, 48 k-points, 384-point k-mesh for the density of states, spin-polarised): 5.0 min on 16 vCPUs (Intel Xeon).", "r²SCAN+rVV10+SOC single point with density of states (20 atoms, 48 k-points, 384-point k-mesh for the density of states): 27 min on 16 vCPUs (AMD EPYC).", "Together these used 24 vCPU-hours."]}}